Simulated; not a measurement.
{"formula": "La2Ag3Ga", "space_group": "Pmm2", "property": "orbital make-up of the electronic states", "method": {"name": "r²SCAN, with Löwdin's projections of the states", "program": "our DFT code", "known_error": "In our tests on 61 crystals, our DFT code and VASP agreed within 0.05 eV on a centre and 1 point on a share nine times in ten, but another choice of orbitals often changes a share by 10 to 60% of itself, and typically moves a centre by 0.1 eV, or by 0.3 for an early metal's d and 0.7 for a metal's p."}, "notes": ["Our DFT code projects the states on free atoms' orbitals, made orthogonal by Löwdin's method, and our own script averages over energy, so counts and shares are approximate.", "A shell's centre is the mean energy of the middle 80% of its filled states, over all its element's atoms, and its marks are the means around their 10% and 90% points. Its count includes its share of the bonds, so a formally empty shell has one too.", "Energies are from the Fermi level, and states are counted down to −12 eV, or −17 for La 5d, Ga 4s and Ga 4p. A shell may have gaps between its marks, so its centre is a mean and needn't be a level. Weight in a distant band can pull a mark far out, and the centre too.", "Densities of states are of both spins, and are converged to about 5%, except beside narrow peaks and in dips. Those at the Fermi level are averaged over about 0.1 eV, so beside a steep edge they take in its tail.", "The rest of the states lies in shells that aren't named, such as most elements' outer s, or in no orbital, as between the atoms. Most metals' empty p shells aren't projected on, so their neighbours' counts and shares take in part of that weight.", "The d shell of La is wide enough to take in part of the neighbours' states, so its weight in the filled states and at the Fermi level can be too high.", "The f shell of La is empty in the free atom, so its count is mixed in from other states, and its weight in the filled states and at the Fermi level depends much on the projection."], "values": {"filled_shells": {"La 5d": {"electrons_per_atom": 2.2, "centre_eV": -2.11, "lower_mark_eV": -5.7, "upper_mark_eV": -0.2}, "La 4f": {"electrons_per_atom": 0.2, "centre_eV": -1.59, "lower_mark_eV": -5.3, "upper_mark_eV": -0.1}, "Ag 4d": {"electrons_per_atom": 9.7, "centre_eV": -5.12, "lower_mark_eV": -5.8, "upper_mark_eV": -4.3}, "Ga 4s": {"electrons_per_atom": 1.3, "centre_eV": -6.21, "lower_mark_eV": -7.4, "upper_mark_eV": -2.7}, "Ga 4p": {"electrons_per_atom": 2.3, "centre_eV": -1.8, "lower_mark_eV": -4.8, "upper_mark_eV": -0.3}}, "states_at_the_fermi_level_per_eV_per_atom": 0.65, "mean_states_per_eV_per_atom_in_ranges_from_the_fermi_level": {"−1.5 to 0 eV": 0.52, "−0.3 to 0 eV": 0.63, "0 to 0.3 eV": 0.66, "0 to 1.5 eV": 0.78}, "shares_at_the_fermi_level_percent": {"La 5d": 52, "Ga 4p": 16, "La 4f": 6, "Ag 4d": 4, "Ga 4s": 1, "the rest": 22}, "states_at_the_fermi_level_per_eV_per_atom_of_its_element": {"La 5d": 1.01, "La 4f": 0.12, "Ag 4d": 0.046, "Ga 4s": 0.047, "Ga 4p": 0.61}}, "structure": {"cell": {"a": 3.733, "b": 4.691, "c": 8.334}, "sites": [["La", "1a", 0, 0, 0], ["La", "1b", 0, 0.5, 0.4938], ["Ag", "1c", 0.5, 0, 0.3229], ["Ag", "1c", 0.5, 0, 0.659], ["Ag", "1d", 0.5, 0.5, 0.8402], ["Ga", "1d", 0.5, 0.5, 0.1669]], "relaxed_in": "r²SCAN", "starting_structure": "a calculated one from the Alexandria database"}, "ground_state": {"method": "r²SCAN", "program": "our DFT code", "energy_above_hull_meV_per_atom": 23, "magnetic_order": "none"}, "notes_on_the_results": {"notes": ["Within 1.5 eV of the Fermi level the density of states, per eV and atom and averaged over about 0.1 eV, is highest (1.00) at +0.90 eV. Within 1.5 eV of the Fermi level it is lowest (0.28) at −1.40 eV."]}, "run_times": {"this_property": ["Our DFT code, r²SCAN single point with density of states (6 atoms, 400 k-points, 2,016-point k-mesh for the density of states): 44 s on 16 vCPUs (AMD EPYC)."]}}